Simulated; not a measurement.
{"formula": "Ba2Cu4SnSb3", "space_group": "P-4m2", "property": "relaxed structure and formation energy", "method": {"name": "r²SCAN", "program": "dft", "known_error": "On compounds other than oxides and halides in our tests, it missed measured formation enthalpies by 0.06 eV per atom and volumes by 1.6% on average. Its competing phases and elements may have used any of our builds. Put on one zero, their energies agreed within 0.13 meV per atom in nine of ten, but about one magnetic run in fifty ended in another state."}, "notes": ["A learned potential took the relaxation's first steps, and DFT finished it. No distortion of lower symmetry was looked for, except any that an order of spins or orbitals brings, so the crystal may be unstable against one.", "The values with spin–orbit coupling rest on a further run, with no atom moved. All the others leave it out.", "The hull is built from a list of measured and predicted phases of these elements, in the same method. Most of those were relaxed by a learned potential and then loosely by DFT, which in a few left the potential's cell as it was.", "In our tests the cohesive energies of 22 transition metals missed by 0.4 eV per atom on average, and a compound carries its elements' errors in proportion.", "The states at the Fermi level are averaged over about 0.1 eV.", "A label such as Cu1 counts that element's sites, in the structure's order.", "The formation energy is relative to bcc Ba, fcc Cu, grey Sn and rhombohedral Sb.", "Our list of phases has no other structure of this formula, so none was compared.", "r²SCAN puts grey tin, the reference for Sn, about 0.1 eV per atom too far below white tin, the metal (against the real difference in Mehl et al., arXiv:2010.07168). So a metal's formation energy can be about 0.1 eV too high for each Sn atom, as our fit to measured intermetallics also finds, with a wide scatter. That changes its energy above the hull only where elemental Sn is a competing phase."], "structure": {"cell": {"a": 4.655, "c": 10.863}, "sites": [["Ba", "2g", 0, 0.5, 0.2376], ["Cu", "1a", 0, 0, 0], ["Cu", "1b", 0.5, 0.5, 0], ["Cu", "2g", 0, 0.5, 0.6305], ["Sn", "1c", 0.5, 0.5, 0.5], ["Sb", "1d", 0, 0, 0.5], ["Sb", "2g", 0, 0.5, 0.875]], "relaxed_in": "r²SCAN", "before_relaxation": {"source": "a calculated one from the Alexandria database", "space_group": "P-4m2", "cell": {"a": 4.681, "c": 10.966}, "sites": [["Ba", "2g", 0, 0.5, 0.2372], ["Cu", "1a", 0, 0, 0], ["Cu", "1b", 0.5, 0.5, 0], ["Cu", "2g", 0, 0.5, 0.632], ["Sn", "1c", 0.5, 0.5, 0.5], ["Sb", "1d", 0, 0, 0.5], ["Sb", "2g", 0, 0.5, 0.8753]]}}, "values": {"formation_energy_eV_per_atom": -0.523, "energy_above_hull_meV_per_atom": 5, "cohesive_energy_eV_per_atom": 3.58, "band_gap_eV": 0.0, "states_at_fermi_level_per_eV_per_atom": 0.31, "unenhanced_sommerfeld_coefficient_mJ_per_K2_per_mol_of_atoms": 0.72, "density_g_per_cm3": 7.14, "volume_Å3_per_atom": 23.54, "magnetic_order": "none", "formation_energy_with_spin_orbit_eV_per_atom": -0.523, "band_gap_with_spin_orbit_eV": 0.0, "states_at_fermi_level_with_spin_orbit_per_eV_per_atom": 0.3, "dimensions_of_bonding": 3, "is_polar": false, "nearest_neighbours_Å": {"Cu–Sb": 2.66, "Cu–Sn": 2.73, "Ba–Cu": 3.48}, "neighbours": {"Ba": "8 Cu (4 at 3.48 and 4 at 3.59 Å), 6 Sb (4 at 3.51 and 2 at 3.68 Å) and 2 Sn at 3.68 Å [1 more Sb at 3.94 Å]", "Cu1 and Cu2": "4 Sb at 2.69 Å, 4 Cu at 3.29 Å and 4 Ba at 3.48 Å", "Cu3": "3 Sb (1 at 2.66 and 2 at 2.73 Å), 2 Sn at 2.73 Å and 4 Ba at 3.59 Å", "Sn": "4 Cu at 2.73 Å, 4 Sb at 3.29 Å and 4 Ba at 3.68 Å [distorted cuboctahedron]", "Sb1": "4 Cu at 2.73 Å, 4 Sn at 3.29 Å and 4 Ba at 3.68 Å [distorted cuboctahedron]", "Sb2": "5 Cu (1 at 2.66 and 4 at 2.69 Å) and 4 Ba at 3.51 Å [1 more Ba at 3.94 Å]"}, "lowest_mixture_of_other_formulas": [{"formula": "BaCu2Sb2", "space_group": "C2/m", "share_of_atoms": 0.375, "formation_energy_eV_per_atom": -0.549, "structure_is_by_analogy": true}, {"formula": "Ba5Sn2Sb6", "space_group": "Pbam", "share_of_atoms": 0.325, "formation_energy_eV_per_atom": -0.99, "structure_is_by_analogy": true}, {"formula": "Cu", "share_of_atoms": 0.25}, {"formula": "Sn", "share_of_atoms": 0.05}], "energy_above_that_mixture_meV_per_atom": 5}, "notes_on_the_results": {"notes": ["The relaxed crystal is itself among the listed phases, one from Alexandria.", "No lower state came from starting with parallel spins."]}, "run_times": {"relaxation_and_ground_state": ["The learned potential PET-MAD, first guess at the structure, which DFT may not use (10 atoms): 12 s on 4 vCPUs (Intel Xeon).", "r²SCAN single point, 5 runs (10 atoms): from 11 s (128 k-points, light settings) to 26 s (384 k-points) on 4 vCPUs (AMD EPYC), summing to 93 s.", "r²SCAN relaxation (10 atoms, 192 k-points, 4 steps): 11 s on 16 vCPUs (AMD EPYC).", "r²SCAN single point with band energies (10 atoms, 196 k-points, bands at 111 k-points): 16 s on 16 vCPUs (AMD EPYC).", "r²SCAN single point with density of states (10 atoms, 147 k-points, 1,176-point k-mesh for the density of states): 20 s on 16 vCPUs (AMD EPYC).", "r²SCAN+SOC single point with density of states (10 atoms, 147 k-points, 1,176-point k-mesh for the density of states): 60 s on 16 vCPUs (AMD EPYC).", "Together these used 36 vCPU-minutes."]}}